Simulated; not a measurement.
{"formula": "CaGa2O4", "space_group": "Pnma", "property": "pair of antisites", "of": {"defect": "Ca and Ga on each other's sites", "ends_as": "another defect, in which an exchanged atom lies far from the site that it was given", "charge": 0}, "method": {"name": "r²SCAN supercell, relaxed in a fixed cell", "program": "dft", "known_error": "It wasn't checked against measurement; in our tests larger cells changed it by up to 0.52 eV, and may change it by more where the two atoms aren't neighbours or leave their sites."}, "notes": ["Two nearby atoms of unlike elements, from among Ca and Ga, were exchanged in a supercell of 112 atoms that repeats every 10.9 Å, and all atoms were relaxed in the fixed cell.", "Only the neutral defect was calculated, though in a crystal with a gap a charged one may cost less.", "An element's sites are numbered in the order in which the structure lists them.", "The remaining notes are on the crystal's structure and ground state.", "A real form can lie above another if it is made at high pressure or temperature. DFT can also misrank two forms, as r²SCAN puts rutile above anatase, and hcp Co above bcc.", "The gap in r²SCAN is typically 20 to 30% too narrow, by our tests."], "structure": {"cell": {"a": 9.115, "b": 2.984, "c": 10.565}, "sites": [["Ca", "4c", 0.2426, 0.25, 0.1547], ["Ga", "4c", 0.0645, 0.25, 0.3885], ["Ga", "4c", 0.0821, 0.25, 0.8959], ["O", "4c", 0.0818, 0.25, 0.5721], ["O", "4c", 0.2958, 0.25, 0.8394], ["O", "4c", 0.3824, 0.25, 0.5222], ["O", "4c", 0.4732, 0.25, 0.2836]], "relaxed_in": "r²SCAN", "starting_structure": "a calculated one from the Materials Project"}, "values": {"energy_to_exchange_two_nearby_atoms_eV": 2.6}, "ground_state": {"method": "r²SCAN", "program": "dft", "energy_above_hull_meV_per_atom": 8, "magnetic_order": "none"}, "notes_on_the_results": {"notes": ["The cheapest pair is Ca–Ga1 (2.97 Å), whose exchange takes 2.60 eV.", "The exchanged Ga ends 1.2 Å from the site that it was given, so the energy is that of what the swap turns into, and not of a plain pair of antisites. The distances that shorten by 0.4 Å or more, to under 3.6 Å, are 2 Ga–O from 2.36 to 1.89 Å, 1 Ga–Ga from 3.10 to 2.57 Å, 1 Ga–O from 3.37 to 2.07 Å, 2 Ga–Ga from 3.64 to 2.83 Å and 1 Ga–O from 3.91 to 3.23 Å. One Ga atom moves by 1.2 Å.", "The crystal's gap in r²SCAN is 4.06 eV, and the swap leaves no level deep in it, and no free electrons or holes. Its filled levels lie up to about 0.2 eV above the valence band.", "A learned potential (PET-OMat) gave DFT its first guesses, and found no other low minimum by pushing the atoms around this pair, leaving aside any in which it goes back. Also relaxed: Ca–Ga1 (2.96 Å), 0.03 eV higher; Ca–Ga2 (3.36 Å), 0.53 eV higher; Ca–Ga2 (3.10 Å), 0.62 eV higher.", "The remaining notes are on the crystal's structure and ground state.", "The crystal lies 8 meV per atom above another structure of this formula, a measured one (COD 2002270) in space group Pna2_1."]}, "run_times": {"this_property": ["The learned potential PET-OMat, relaxations of a supercell with an antisite pair (112 atoms, 4 defect positions): 93 s on 16 vCPUs (AMD EPYC).", "r²SCAN relaxation in a fixed cell, 5 runs (112 atoms, 4 k-points): from 35 s (5 steps) to 58 s (8 steps) on 16 vCPUs (AMD EPYC), summing to 3.7 min.", "r²SCAN single point, 10 runs (112 atoms): from 39 s (4 k-points, spin-polarised) to 66 s (16 k-points) on 16 vCPUs, summing to 8.6 min.", "r²SCAN single point, 2 runs (28 atoms): 14 s (16 k-points) and 24 s (64 k-points) on 4 vCPUs (AMD EPYC).", "Together these used 3.7 vCPU-hours.", "Its runs, timed or not, include those on the perfect crystal."]}}